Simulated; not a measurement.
{"formula": "Ni4B3", "space_group": "Pnma", "property": "orbital make-up of the electronic states", "method": {"name": "r²SCAN, with Löwdin's projections of the states", "program": "our DFT code", "known_error": "In our tests on 61 crystals, our DFT code and VASP agreed within 0.05 eV on a centre and 1 point on a share nine times in ten, but another choice of orbitals often changes a share by 10 to 60% of itself, and typically moves a centre by 0.1 eV, or by 0.3 for an early metal's d and 0.7 for a metal's p."}, "notes": ["Our DFT code projects the states on free atoms' orbitals, made orthogonal by Löwdin's method, and our own script averages over energy, so counts and shares are approximate.", "A shell's centre is the mean energy of the middle 80% of its filled states, over all its element's atoms, and its marks are the means around their 10% and 90% points. Its count includes its share of the bonds, so a formally empty shell has one too.", "Energies are from the Fermi level, and states are counted down to −12 eV, or −17 for B 2p. A shell may have gaps between its marks, so its centre is a mean and needn't be a level. Weight in a distant band can pull a mark far out, and the centre too.", "Densities of states are of both spins, and are converged to about 5%, except beside narrow peaks and in dips. Those at the Fermi level are averaged over about 0.1 eV, so beside a steep edge they take in its tail.", "The rest of the states lies in shells that aren't named, such as most elements' outer s, or in no orbital, as between the atoms. Most metals' empty p shells aren't projected on, so their neighbours' counts and shares take in part of that weight."], "values": {"filled_shells": {"Ni 3d": {"electrons_per_atom": 8.7, "centre_eV": -2.83, "lower_mark_eV": -5.3, "upper_mark_eV": -1.2}, "B 2p": {"electrons_per_atom": 2.7, "centre_eV": -5.65, "lower_mark_eV": -9.9, "upper_mark_eV": -2.1}}, "states_at_the_fermi_level_per_eV_per_atom": 0.39, "mean_states_per_eV_per_atom_in_ranges_from_the_fermi_level": {"−1.5 to 0 eV": 0.64, "−0.3 to 0 eV": 0.29, "0 to 0.3 eV": 0.36, "0 to 1.5 eV": 0.32}, "shares_at_the_fermi_level_percent": {"Ni 3d": 69, "B 2p": 24, "the rest": 7}, "states_at_the_fermi_level_per_eV_per_atom_of_its_element": {"Ni 3d": 0.47, "B 2p": 0.22}}, "structure": {"cell": {"a": 11.835, "b": 2.981, "c": 6.512}, "sites": [["Ni", "4c", 0.0503, 0.25, 0.251], ["Ni", "4c", 0.1231, 0.25, 0.6694], ["Ni", "4c", 0.2995, 0.25, 0.8817], ["Ni", "4c", 0.3515, 0.25, 0.4927], ["B", "4c", 0.0253, 0.25, 0.9371], ["B", "4c", 0.2426, 0.25, 0.185], ["B", "4c", 0.4604, 0.25, 0.9782]], "relaxed_in": "r²SCAN", "starting_structure": "a measured one from the Crystallography Open Database"}, "ground_state": {"method": "r²SCAN", "program": "our DFT code", "energy_above_hull_meV_per_atom": 0, "magnetic_order": "none"}, "notes_on_the_results": {"notes": ["Within 1.5 eV of the Fermi level the density of states, per eV and atom and averaged over about 0.1 eV, is highest (1.51) at the lower end of that range. Within 1.5 eV of the Fermi level it is lowest (0.19) at −0.50 eV."]}, "run_times": {"this_property": ["Our DFT code, r²SCAN single point with density of states (28 atoms, 216 k-points, 1,320-point k-mesh for the density of states): 81 s on 16 vCPUs (AMD EPYC)."]}}